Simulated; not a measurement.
{"formula": "Y2AuGa8", "space_group": "P4/mmm", "property": "plasma frequency and Fermi velocity", "method": {"name": "r²SCAN", "program": "The DFT code and BoltzTraP2 26.3.1", "known_error": "In our tests on 28 metals, its plasma frequencies missed the measured ones by 13% in the median and were mostly too high, most of all in the magnets Fe and FeSn, at 1.7 and 2.6 times the measured."}, "notes": ["BoltzTraP2 interpolated the bands from 1632 irreducible k-points. The sums over the Fermi surface are at 300 K, without spin–orbit coupling. The plasma frequency is Drude's, unscreened. All electrons are taken to have one mean free path λ, which isn't calculated. Correlations that make electrons heavier are left out."], "structure": {"cell": {"a": 4.355, "c": 11.125}, "sites": [["Y", "2g", 0, 0, 0.3146], ["Au", "1a", 0, 0, 0], ["Ga", "2e", 0, 0.5, 0.5], ["Ga", "2h", 0.5, 0.5, 0.3061], ["Ga", "4i", 0, 0.5, 0.1322]], "relaxed_in": "r²SCAN", "starting_structure": "a calculated one from the Alexandria database"}, "values": {"plasma_frequency_eV": 5.12, "rms_fermi_velocity_1e5_m_per_s": 7.63, "resistivity_times_mean_free_path_1e-16_ohm_m2": 15.2, "lowest_plasma_frequency_eV": 3.87, "highest_plasma_frequency_eV": 5.64, "resistivity_times_mean_free_path_along_best_axis_1e-16_ohm_m2": 12.9, "resistivity_times_mean_free_path_along_worst_axis_1e-16_ohm_m2": 24.0}, "ground_state": {"method": "r²SCAN", "program": "dft", "energy_above_hull_meV_per_atom": 82, "magnetic_order": "none"}, "notes_on_the_results": {"notes": ["The plasma frequency is 5.64 eV in the ab plane and 3.87 along c, with a root mean square of 5.12. On their own k-mesh, these sums have 0.33 states per eV and atom at the Fermi level.", "The resistivity times λ is 12.9 × 10⁻¹⁶ Ω m² in the ab plane and 24.0 along c, with a harmonic mean of 15.2."]}, "run_times": {"this_property": ["r²SCAN single point with band energies (11 atoms, 256 k-points, bands at 50 k-points): 25 s on 4 vCPUs (AMD EPYC).", "r²SCAN single point with band energies, 8 runs (11 atoms, 256 k-points): from 9 s (bands at 320 k-points) to 45 s (bands at 1,632 k-points) on 16 vCPUs (AMD EPYC), summing to 2.4 min.", "BoltzTraP2, band interpolation and Boltzmann transport, 5 runs (11 atoms, 6 bands): from 6 s (252 irreducible k-points) to 28 s (1,632 irreducible k-points) on 4 vCPUs (AMD EPYC), summing to 62 s.", "Together these used 43 vCPU-minutes."]}}